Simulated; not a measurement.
{"formula": "PrAs", "space_group": "P4/mmm", "property": "electric field gradients and quadrupole couplings", "method": {"name": "r²SCAN+rVV10", "program": "our DFT code", "known_error": "In our tests on 74 crystals, 83 quadrupole couplings of various elements lay typically 10% from the measured ones, and within 25% four times in five, though small ones can be far off."}, "notes": ["The gradients are for atoms at rest. Vzz is the tensor's principal value of largest size. A coupling is the size of eQVzz/h, for the isotope's tabulated quadrupole moment Q (Stone, IAEA, INDC(NDS)-0833, 2021).", "In our tests on five metals of lanthanides with 4f in the core, each relaxed in both codes, our DFT code's and VASP's gradients at atoms other than the lanthanide and Pt differed by up to a quarter, and small ones and their asymmetries by more.", "Any hyperfine field from the 4f moments of Pr is left out.", "The remaining notes are on the crystal's structure and ground state.", "A real form can lie above another if it is made at high pressure or temperature. DFT can also misrank two forms, as r²SCAN puts rutile above anatase, and hcp Co above bcc.", "Pr is calculated as trivalent, with its 4f electrons held in the core, so their moment and levels are left out. Its PAW file is pslibrary's, regenerated with an added f projector that was set by agreement with VASP."], "values": {"sites": {"Pr": {"Vzz_1e21_V_per_m2": null}, "As": {"Vzz_1e21_V_per_m2": 17.3, "asymmetry": 0.0, "Vzz_axis": "along c (towards a neighbouring As)", "isotope": "75As", "quadrupole_coupling_size_MHz": 130, "highest_NQR_line_MHz": 65.0}}}, "structure": {"cell": {"a": 3.871, "c": 3.299}, "sites": [["Pr", "1a", 0, 0, 0], ["As", "1d", 0.5, 0.5, 0.5]], "relaxed_in": "r²SCAN+rVV10", "starting_structure": "a calculated one from the Materials Project"}, "ground_state": {"method": "r²SCAN+rVV10", "program": "our DFT code", "energy_above_hull_meV_per_atom": 484, "magnetic_order_without_4f_moments": "none"}, "notes_on_the_results": {"notes": ["In 10²¹ V/m², Vzz comes out as +9.61 (asymmetry 0.00) at Pr. That isn't given as a value, since the 4f electrons are frozen as a round shell, which leaves out their own gradient.", "By Löwdin's projections, As's p orbital along the axis of Vzz holds 1.13 electrons, and the two across it 1.34 each on average. These counts move charge from anions to cations, so they compare only between sites with like neighbours, and to about 0.03 electron. In our tests such counts followed large changes of a gradient, but not always those of about 10%.", "The remaining notes are on the crystal's structure and ground state.", "The crystal lies 484 meV per atom above another structure of this formula, a measured one (COD 9008698) in space group Fm-3m."]}, "run_times": {"this_property": ["Our DFT code, r²SCAN+rVV10 single point with electric field gradients (2 atoms, 20,286 k-points): 7 s on 16 vCPUs (Intel Xeon).", "Our DFT code, r²SCAN+rVV10 single point with electric field gradients (2 atoms, 7,650 k-points): 14 s on 4 vCPUs (Intel Xeon).", "Our DFT code, r²SCAN+rVV10 single point (2 atoms, 4,032 k-points): 9 s on 4 vCPUs (Intel Xeon).", "Together these used 3.4 vCPU-minutes."]}}